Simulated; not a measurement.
{"material": "amorphous SiO₂/largely crystalline HfO₂ with an oxide layer of 50% Dy and 50% In, at 3.6×10¹⁴ cations/cm²", "family": "thinner and thicker dipole layers between amorphous silica and largely crystalline hafnia", "design": {"dopant": "Dy", "codopant": "In", "share": 50, "cations": 4}, "added_cations_1e14_per_cm2": {"Dy": 1.81, "In": 1.81}, "method": "Learned potentials made this structure. NEP89 quenched the two films, and PET-MAD relaxed them, and then, with every mass set to 25 u, melted the middle of the stack at 5000 K, held it at 3200 K for 4.5 ps, cooled it to 1400 K in 9 ps and then to 100 K, and relaxed it. r²SCAN in our DFT code at 500 eV (PAW, Γ point, dipole correction) then relaxed it for up to 12 steps, towards 0.12 eV/Å. Atoms tagged 0 stayed where the potentials put them, and those tagged 2 moved as one body. The undoped stacks' and crystalline oxides' values were calculated beforehand in our DFT code, with the same PAW files. A threshold shift is the vacuum step of a blank, which is the same stack with a layer of HfO₂, less this stack's. The learned potential is poor for open 4f shells, so it melted Y in place of Dy, and only the DFT relaxation tells the two apart. There Dy is trivalent, with its 4f electrons held in the core, so their levels are left out of the gap. The blank's layer has as many cations as this one. What HSE06 adds to the blank is taken from a blank with eight. No cell was tested for whether bonds still join the silica to the hafnia.", "check_against_measurements": "At this dose the method failed its check. With La, Al and Y, mean shifts from the blank were 0.165 V off, where predicting no shift gives 0.166, though the three came out in the measured order. From the stack with no layer, which wasn't the check's zero, they were 0.05 V off. The measured values were interpolated or scaled from other doses, and the other elements and quantities are unchecked at this one. Measured with Dy alone, in other stacks: about −0.25 V from a 1 nm cap, of which an unknown share reached the interface (Van Elshocht et al., Journal of Vacuum Science and Technology B 27, 209, 2009). No measured shift was compared for In.", "limits": "There is no silicon channel, gate metal or fixed charge, and the layer was put at the interface by hand. The potentials have no explicit long-range electrostatics. PET-MAD's energies favour large dipoles more than r²SCAN's do, so it probably exaggerates differences between layers. The slab's free faces can set its gap. The melt's height is fixed by an assumed volume for each oxide, which the added thickness mostly repeats.", "note": "This is one small glass. Its step scatters from glass to glass by 0.6 to 1.2 V, depending on the layer, so only the mean of many is a prediction. A state's shares are as our DFT code divides it among the atoms, and another division would give other shares.", "caution": "Some of these results are doubtful; see the notes after them.", "zero_of_the_shifts": "The blank only adds HfO₂ to HfO₂, which should shift nothing, yet its vacuum step lies 0.21 ± 0.05 V from that of the stack with no layer, for an unknown cause. So the zero of these shifts is unsure by about that much, and those from the blank were mostly more negative than the measured ones. This layer's mean shift is negative from the blank and positive from the stack with no layer, so the calculation doesn't show which way it moves a threshold.", "threshold_shift_of_all_cells_V": {"mean": -0.118, "standard_error": 0.064, "cells": 128, "mean_from_the_stack_with_no_layer": 0.095}, "r2SCAN": {"vacuum_step_hafnia_less_silica_eV": -2.013, "slab_gap_eV": 3.689, "highest_filled_state_shares": {"O": 0.94, "Si": 0.02, "Hf": 0.01, "Dy": 0.02, "In": 0.01}, "lowest_empty_state_shares": {"O": 0.51, "Si": 0.01, "Hf": 0.24, "Dy": 0.03, "In": 0.21}, "threshold_shift_V": 1.328, "largest_force_left_eV_per_angstrom": 0.095, "dopants": {"Dy": {"effective_coordination_number": 4.23, "oxygen_bond_angstrom": 2.205, "share_of_its_oxygens_on_Si": 0.62, "share_of_its_oxygens_on_Hf": 0.5}, "In": {"effective_coordination_number": 4.86, "oxygen_bond_angstrom": 2.117, "share_of_its_oxygens_on_Si": 0.2, "share_of_its_oxygens_on_Hf": 0.9}}, "Si_O_Si_bridges": 41, "oxygens_on_one_Si": 14, "O_O_bonds": 0}, "structure_from_the_learned_potentials": {"cell_angstrom": [10.5, 10.5, 28.0], "elements": "O O O Si O Si Si Si O O O O O O Si O Si Si O O O O O O Si O Si O O Si Si Si O Si O O O Si Si O O O O O O O O Si O O O Si O Si O O O O O O Si O Si O Si O Si O Si O Si O O O O O O O Hf O O O O O O Hf Hf Hf O Hf O Hf O O Hf O O O O O O O O O O Hf O O Hf O O O O Hf O Hf Hf O O O O Hf O Hf O O Hf O O O Hf Hf O O Hf Hf Hf Hf O Hf Hf O O Hf O Dy O O In In Dy O O O", "tags": "1010001111111110011110001100010101011111001110111010111000000010011100001121121121221222111112221212112112221122111122222121122111112122222122211111111111", "positions_angstrom": [[8.052, 6.232, 14.389], [4.009, 0.845, 5.827], [10.4, 1.754, 12.88], [4.506, 9.771, 5.942], [3.148, 3.468, 6.294], [2.521, 4.906, 6.89], [3.302, 5.105, 9.865], [9.331, 2.938, 9.301], [5.855, 0.15, 15.257], [10.368, 5.439, 11.844], [8.441, 3.132, 13.982], [8.888, 6.086, 17.17], [1.924, 5.535, 10.584], [8.804, 7.538, 12.238], [6.708, 10.185, 13.946], [4.399, 2.02, 8.187], [7.486, 9.611, 6.133], [4.69, 2.506, 9.704], [2.401, 2.624, 13.095], [4.579, 1.243, 10.775], [5.766, 10.3, 12.58], [7.993, 0.663, 5.992], [10.472, 0.589, 6.376], [8.596, 8.468, 5.719], [5.163, 10.22, 11.073], [6.43, 7.662, 11.372], [9.773, 7.464, 6.275], [3.448, 8.718, 5.23], [9.188, 4.302, 8.404], [4.359, 7.837, 18.061], [3.411, 1.947, 6.889], [7.932, 7.188, 10.928], [0.634, 7.739, 5.385], [9.152, 1.71, 13.93], [2.069, 1.305, 7.548], [1.524, 9.813, 13.762], [1.926, 7.494, 15.089], [8.519, 7.648, 13.827], [0.842, 6.593, 11.326], [8.381, 3.144, 10.632], [2.666, 6.396, 6.182], [0.243, 10.16, 8.772], [8.634, 8.211, 9.831], [3.538, 3.547, 10.32], [10.134, 1.208, 15.198], [9.349, 5.873, 6.202], [6.101, 9.975, 9.772], [1.089, 8.262, 13.958], [0.607, 7.788, 10.237], [8.902, 1.745, 8.27], [6.042, 3.408, 9.654], [9.834, 4.478, 6.916], [4.374, 6.058, 10.63], [7.037, 4.092, 10.813], [0.321, 2.733, 9.825], [1.863, 9.152, 7.071], [10.144, 7.732, 7.852], [6.03, 9.548, 5.36], [9.42, 3.087, 6.11], [0.948, 4.583, 7.064], [9.185, 1.55, 6.67], [3.348, 5.159, 8.248], [5.114, 7.472, 10.47], [7.209, 9.273, 7.696], [2.166, 7.961, 5.956], [8.007, 0.611, 13.676], [10.137, 8.588, 9.207], [6.147, 3.979, 12.147], [1.078, 0.036, 7.432], [4.611, 9.432, 7.539], [5.838, 8.989, 8.494], [5.655, 7.423, 8.882], [4.235, 8.824, 10.896], [0.775, 9.476, 17.116], [1.712, 4.304, 22.717], [8.452, 4.277, 19.004], [5.798, 7.848, 18.846], [4.15, 0.795, 22.767], [7.429, 9.706, 18.709], [8.63, 9.446, 17.081], [1.747, 2.557, 20.76], [8.392, 1.012, 18.67], [1.71, 0.804, 22.714], [6.963, 7.798, 22.718], [0.702, 0.714, 19.173], [5.588, 4.298, 21.244], [0.34, 4.301, 21.242], [8.256, 6.047, 22.342], [0.754, 4.342, 19.166], [7.078, 2.671, 18.523], [3.119, 7.844, 19.145], [2.231, 5.912, 18.717], [3.415, 4.608, 15.152], [4.153, 4.297, 22.768], [5.588, 0.796, 21.245], [9.401, 0.8, 22.77], [4.038, 9.208, 17.268], [1.749, 9.549, 20.76], [8.252, 3.178, 16.831], [9.404, 4.299, 22.767], [7.313, 8.698, 14.136], [0.587, 7.874, 19.146], [9.719, 2.552, 20.952], [10.311, 4.481, 15.457], [8.36, 7.802, 18.956], [8.254, 9.547, 22.343], [9.724, 9.552, 20.954], [4.471, 2.547, 20.954], [7.778, 4.495, 15.242], [5.863, 3.878, 15.018], [6.998, 6.049, 20.758], [9.722, 6.049, 20.948], [3.12, 1.288, 15.532], [4.577, 0.705, 16.75], [6.468, 5.511, 16.847], [9.962, 4.304, 17.48], [8.253, 2.549, 22.344], [4.473, 9.546, 20.952], [6.999, 9.543, 20.761], [6.963, 4.301, 22.714], [1.712, 7.798, 22.711], [2.017, 9.627, 18.641], [1.749, 6.046, 20.755], [1.546, 1.199, 14.255], [0.93, 6.097, 17.276], [4.473, 6.047, 20.951], [0.337, 0.802, 21.244], [5.402, 2.532, 17.225], [5.891, 0.554, 18.81], [5.863, 4.353, 19.103], [9.88, 7.848, 17.539], [1.947, 2.49, 18.699], [9.404, 7.797, 22.764], [3.964, 6.392, 17.413], [0.34, 7.798, 21.239], [5.591, 7.796, 21.244], [3.004, 6.046, 22.34], [3.003, 2.548, 22.343], [4.153, 7.796, 22.768], [7.36, 5.946, 18.624], [3.004, 9.545, 22.342], [6.996, 2.547, 20.761], [6.96, 0.798, 22.714], [4.763, 4.468, 16.744], [3.107, 4.104, 18.144], [0.717, 3.45, 11.721], [9.981, 8.136, 14.435], [1.415, 7.417, 12.596], [9.929, 0.712, 17.233], [1.563, 5.516, 15.284], [4.49, 3.474, 13.438], [7.632, 5.624, 10.529], [3.109, 0.891, 18.314], [0.57, 2.538, 17.308]]}, "structure_after_r2SCAN": {"cell_angstrom": [10.5, 10.5, 28.0], "elements": "O O O Si O Si Si Si O O O O O O Si O Si Si O O O O O O Si O Si O O Si Si Si O Si O O O Si Si O O O O O O O O Si O O O Si O Si O O O O O O Si O Si O Si O Si O Si O Si O O O O O O O Hf O O O O O O Hf Hf Hf O Hf O Hf O O Hf O O O O O O O O O O Hf O O Hf O O O O Hf O Hf Hf O O O O Hf O Hf O O Hf O O O Hf Hf O O Hf Hf Hf Hf O Hf Hf O O Hf O Dy O O In In Dy O O O", "tags": "1010001111111110011110001100010101011111001110111010111000000010011100001121121121221222111112221212112112221122111122222121122111112122222122211111111111", "positions_angstrom": [[8.409, 6.197, 14.28], [4.009, 0.845, 5.827], [10.766, 1.638, 12.664], [4.506, 9.771, 5.942], [3.148, 3.468, 6.294], [2.521, 4.906, 6.89], [3.364, 5.104, 9.851], [9.37, 2.932, 9.283], [6.351, 0.194, 15.137], [10.522, 5.414, 11.894], [8.809, 3.046, 13.729], [9.407, 6.082, 16.979], [1.963, 5.531, 10.498], [8.984, 7.519, 12.119], [7.061, 10.151, 13.783], [4.399, 2.02, 8.187], [7.486, 9.611, 6.133], [4.726, 2.509, 9.694], [2.619, 2.709, 13.016], [4.667, 1.259, 10.802], [5.982, 10.31, 12.531], [7.993, 0.663, 5.992], [10.472, 0.589, 6.376], [8.596, 8.468, 5.719], [5.263, 10.228, 11.074], [6.515, 7.62, 11.369], [9.773, 7.464, 6.275], [3.448, 8.718, 5.23], [9.188, 4.302, 8.404], [4.864, 7.854, 17.844], [3.411, 1.947, 6.889], [8.007, 7.171, 10.878], [0.634, 7.739, 5.385], [9.5, 1.612, 13.68], [2.069, 1.305, 7.548], [1.865, 9.819, 13.65], [2.243, 7.494, 14.936], [8.817, 7.622, 13.72], [0.921, 6.588, 11.279], [8.411, 3.099, 10.6], [2.666, 6.396, 6.182], [0.243, 10.16, 8.772], [8.638, 8.24, 9.793], [3.557, 3.537, 10.297], [10.453, 1.178, 14.996], [9.349, 5.873, 6.202], [6.143, 9.986, 9.748], [1.392, 8.276, 13.826], [0.621, 7.77, 10.197], [8.902, 1.745, 8.27], [6.063, 3.43, 9.63], [9.834, 4.478, 6.916], [4.418, 6.054, 10.636], [7.104, 4.077, 10.774], [0.375, 2.753, 9.758], [1.863, 9.152, 7.071], [10.144, 7.732, 7.852], [6.03, 9.548, 5.36], [9.42, 3.087, 6.11], [0.948, 4.583, 7.064], [9.185, 1.55, 6.67], [3.348, 5.159, 8.248], [5.174, 7.463, 10.492], [7.209, 9.273, 7.696], [2.166, 7.961, 5.956], [8.375, 0.503, 13.381], [10.147, 8.599, 9.194], [6.257, 3.948, 12.126], [1.078, 0.036, 7.432], [4.611, 9.432, 7.539], [5.838, 8.989, 8.494], [5.655, 7.423, 8.882], [4.332, 8.831, 10.955], [1.279, 9.498, 16.893], [2.253, 4.297, 22.491], [8.963, 4.258, 18.776], [6.324, 7.876, 18.59], [4.692, 0.788, 22.54], [7.899, 9.664, 18.476], [9.122, 9.429, 16.866], [2.288, 2.55, 20.534], [8.877, 0.989, 18.455], [2.252, 0.796, 22.487], [7.505, 7.791, 22.491], [1.209, 0.721, 18.951], [6.13, 4.291, 21.017], [0.882, 4.293, 21.015], [8.798, 6.04, 22.115], [1.245, 4.324, 18.934], [7.574, 2.64, 18.324], [3.653, 7.857, 18.95], [2.72, 5.938, 18.486], [3.847, 4.577, 15.041], [4.695, 4.29, 22.541], [6.129, 0.789, 21.018], [9.943, 0.792, 22.543], [4.527, 9.229, 17.062], [2.29, 9.541, 20.533], [8.72, 3.151, 16.616], [9.946, 4.292, 22.541], [7.597, 8.652, 14.045], [1.141, 7.832, 18.887], [10.261, 2.544, 20.725], [10.736, 4.441, 15.213], [8.899, 7.808, 18.752], [8.796, 9.539, 22.116], [10.266, 9.545, 20.727], [5.013, 2.539, 20.728], [8.187, 4.405, 15.02], [6.287, 3.771, 14.93], [7.54, 6.042, 20.532], [10.264, 6.042, 20.722], [3.675, 1.375, 15.18], [5.023, 0.755, 16.527], [6.969, 5.503, 16.654], [10.453, 4.284, 17.235], [8.795, 2.541, 22.118], [5.015, 9.538, 20.725], [7.541, 9.536, 20.534], [7.504, 4.294, 22.488], [2.254, 7.79, 22.485], [2.529, 9.622, 18.411], [2.291, 6.038, 20.529], [1.87, 1.221, 14.11], [1.433, 6.025, 17.03], [5.015, 6.039, 20.725], [0.879, 0.795, 21.018], [5.863, 2.51, 17.101], [6.399, 0.563, 18.691], [6.376, 4.359, 18.886], [10.38, 7.84, 17.3], [2.432, 2.515, 18.473], [9.946, 7.79, 22.538], [4.462, 6.412, 17.203], [0.882, 7.791, 21.013], [6.133, 7.789, 21.018], [3.546, 6.039, 22.113], [3.545, 2.541, 22.116], [4.695, 7.789, 22.542], [7.888, 5.934, 18.404], [3.546, 9.538, 22.115], [7.538, 2.54, 20.535], [7.502, 0.79, 22.488], [5.259, 4.472, 16.611], [3.617, 4.113, 17.988], [0.967, 3.477, 11.608], [10.28, 8.151, 14.301], [1.647, 7.419, 12.464], [10.4, 0.704, 17.04], [1.995, 5.484, 15.014], [4.767, 3.223, 13.492], [7.711, 5.604, 10.488], [3.573, 0.909, 18.044], [1.098, 2.519, 17.027]]}, "notes_on_the_results": {"known_limit": "Where our DFT code holds a lanthanide's 4f shell in the core, it uses pslibrary's PAW files with an added f projector. That projector was set by agreement with VASP, so a repeat in VASP isn't wholly independent. "}, "run_times": ["melt and quench of 2 cells with the learned potential PET-MAD, 64 runs (154 atoms): 1,740 to 5,097 s each on 4 vCPUs (AMD EPYC, Intel Xeon).", "r²SCAN relaxation in our DFT code, 128 runs (154 atoms): 79 to 1,364 s each on 16 vCPUs (AMD EPYC, Intel Xeon).", "HSE06 single point in our DFT code, 4 runs (154 atoms): 399 to 471 s each on 16 vCPUs (AMD EPYC)."]}